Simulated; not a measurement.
{"formula": "Ag2InGaSe4", "space_group": "I-4", "property": "point defect", "of": {"defect": "In on Ag's site", "site": ["Ag", "2a", 0, 0, 0]}, "method": {"name": "HSE06 supercell at one k-point, with the atoms held where r²SCAN+rVV10 left them after a search in PBEsol, and corrected for its size", "program": "VASP 6.6.1, with our DFT code for the band gap and the permittivities, and pydefect 0.10.1 for the correction"}, "notes": ["Charges from +2 to 0 were calculated, in a supercell of 48 atoms whose images lie 11.1 Å apart. There, at one mean-value k-point, away from Γ, VASP relaxed 13 defect structures with PBEsol, and then, with r²SCAN+rVV10, the best at each charge that the defect held. A relaxation stops, often at its first step in the second functional, once it is predicted to gain under 4 meV more in the first or 8 meV in the second, and that gain is counted. One that runs out of steps may have up to 50 meV left. The size correction (after Kumagai and Oba) uses a static permittivity of 10.7 to 11.0 by axis. Of two sites it is on the one that is lowest at a charge of +2, by 0.09 eV in PBEsol. Its other charges were started only there, and on another site its levels may differ.", "Only the nearest neighbours are listed, so longer bonds may be left out.", "A shallow level's depth isn't the hybrid's own, since the model takes its mass and permittivity from the study in r²SCAN.", "The remaining notes are on the crystal's structure and ground state.", "r²SCAN+rVV10 puts Cu's and Ag's filled d levels too high, so such a compound's gap is typically 0.6 to 1.1 eV too narrow, and can close."], "caution": "Some of these results are doubtful; see the notes after them.", "values": {"host_band_gap_eV": 1.18, "stable_charges": [2, 1, 0], "further_charges_may_be_stable": true, "transition_levels": [{"charges": "+2/+1", "above_valence_band_eV": 1.14, "below_conduction_band_eV": 0.05, "kind": "shallow donor"}, {"charges": "+1/0", "above_valence_band_eV": 1.17, "below_conduction_band_eV": 0.01, "kind": "shallow donor"}]}, "structure": {"cell": {"a": 6.048, "c": 11.377}, "sites": [["Ag", "2a", 0, 0, 0], ["Ag", "2c", 0, 0.5, 0.25], ["In", "2b", 0, 0, 0.5], ["Ga", "2d", 0, 0.5, 0.75], ["Se", "8g", 0.2316, 0.2643, 0.6312]], "relaxed_in": "r²SCAN+rVV10", "starting_structure": "a calculated one from the Materials Project"}, "ground_state": {"method": "r²SCAN+rVV10", "program": "our DFT code", "energy_above_hull_meV_per_atom": 1, "magnetic_order": "none"}, "notes_on_the_results": {"notes": ["VASP then ran HSE06 on three of the defect's structures and on the perfect cell, with the atoms held. Those are the states that were stable in r²SCAN or might become so, and the hybrid hasn't tested any other charge. The valence-band top is the perfect cell's highest level, moved by r²SCAN's step from its k-point to the true top, and the gap of 1.2 eV is HSE06's by our DFT code.", "As the Fermi level rises through the gap, the defect's charge goes from +2 to +1, then 0. (+2/+1) is shallow: no deeper state of its electron was found, and a hydrogen-like model with a calculated band mass of 0.1 free-electron masses binds it by roughly 0.048 eV. (+1/0) is shallow: no deeper state of its electron was found, and a hydrogen-like model with a calculated band mass of 0.1 free-electron masses binds it by roughly 0.012 eV. No negative state was found to be stable in the gap.", "Counting from the valence-band top, the study from r²SCAN+rVV10's energies, in the same gap, has (+2/+1) shallow, about 0.048 eV from the conduction-band bottom by a hydrogen-like model; (+1/0) shallow, about 0.012 eV from the conduction-band bottom by a hydrogen-like model.", "At a charge of +2, it has 4 Se at 2.61 Å, where Ag had 4 Se at 2.63 Å.", "No run was made at a negative charge, since the search stops where PBEsol shows no level of the defect's own for more electrons, so such a state isn't ruled out."], "on_the_method": {"known_error": "This sort of defect wasn't checked systematically, but donors' levels deeper than 0.1 eV were 0.3 eV from measured ones on average, and anion vacancies' 0.5 eV."}}, "run_times": {"this_property": ["Our DFT code, r²SCAN single point, 2 runs (8 atoms): 7 s (4×4×4 k-mesh) and 19 s (200 k-points) on 4 vCPUs (AMD EPYC).", "Our DFT code, r²SCAN single point with band energies, 2 runs (8 atoms, 5×5×5 k-mesh): 12 s (bands at 3 k-points) and 23 s (bands at 97 k-points) on 4 vCPUs (AMD EPYC).", "Our DFT code, HSE06 single point (8 atoms, 75 k-points): 30 s on 16 vCPUs (AMD EPYC).", "Our DFT code, r²SCAN single point with band energies (8 atoms, 5×5×5 k-mesh, bands at 4 k-points): 10 s on 4 vCPUs (AMD EPYC).", "Our DFT code, r²SCAN DFPT Γ-point phonons, permittivity and Born charges with their ground state (8 atoms, 200 k-points, further k-points of its own for the field's response): 5.1 min on 4 vCPUs (Intel Xeon 6975P-C).", "pydefect, finite-size charge corrections, 13 runs: 1 to 4 s each on 4 vCPUs, summing to 30 s.", "Its runs, timed or not, include those on the perfect crystal, and the semilocal search for the defect's structures."]}}